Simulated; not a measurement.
{"formula": "CsLiUS3", "space_group": "Cmcm", "property": "altermagnetism and spin splitting", "method": {"name": "r²SCAN+rVV10", "program": "dft", "known_error": "Its classing of a given order agreed with a second analysis for all 137 antiferromagnets in our tests, so it is as sure as the calculated order and structure."}, "notes": ["These values belong to the calculated collinear order, which may well not be the real one, and another order would have others.", "In the calculated order, spins are opposed in all of the U–U pairs at 4.13 Å and in none at 5.29 Å. The real crystal's pattern can be another.", "The values leave out spin–orbit coupling.", "The remaining notes are on the crystal's structure and ground state.", "A partly filled 5f shell has several states in r²SCAN, and a calculation can end in one that is up to 0.1 eV per atom above the lowest, with another gap and another ranking of the magnetic orders.", "The moments on uranium are the spins alone, without the orbital moment, which opposes the spin and is usually as large or larger. The real moments on uranium, and their order, may be quite different, or they may vanish.", "r²SCAN puts the filled 5f levels of uranium too high and the empty ones too low, so the real gap may be much wider than r²SCAN's.", "With spin–orbit coupling a gap in r²SCAN+rVV10 is usually too narrow, so it needn't be nearer the real one than the gap without.", "r²SCAN+rVV10 can choose the wrong magnetic order, or give one to a crystal that really has none."], "caution": "The crystal's structure or ground state is in some doubt; see the notes after the results.", "structure": {"cell": {"a": 4.125, "b": 14.789, "c": 10.587}, "sites": [["Cs", "4c", 0, 0.2615, 0.25], ["Li", "4c", 0, 0.5398, 0.25], ["U", "4a", 0, 0, 0], ["S", "4c", 0, 0.955, 0.25], ["S", "8f", 0, 0.385, 0.5491]], "relaxed_in": "r²SCAN+rVV10", "starting_structure": "a calculated one from the Open Quantum Materials Database"}, "values": {"is_altermagnet": false, "largest_spin_moment_within_a_sphere_μB": 1.9}, "ground_state": {"method": "r²SCAN+rVV10", "program": "dft", "energy_above_hull_meV_per_atom": 0, "magnetic_order": "antiferromagnetic"}, "notes_on_the_results": {"notes": ["It isn't an altermagnet, since a translation takes one spin's atoms to the other's, which makes the two spins' bands the same at every k-point. Of the orders that were searched, the best altermagnet lies 12 meV per U higher. That compares the best order of each sort on the structure and k-points of the search's rougher runs, and so leaves out what each gains by relaxing.", "The remaining notes are on the crystal's structure and ground state.", "In its magnetic order, a distortion shifts atoms by up to 0.01 Å, which is averaged out in the structure that is given."]}}